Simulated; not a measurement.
{"material": "amorphous Ge₄₄Zr₃₁Nb₁₈Si₇ oxide", "nominal_atomic_percent": {"Ge": 14.24, "Nb": 5.83, "O": 67.64, "Si": 2.27, "Zr": 10.03}, "how_its_cells_were_made": "The learned potential PET-MAD-S 1.6 cooled 6 melts of about 100 atoms (starting temperature 3500 to 4200 K) at 76 to 92 K/ps, with its pressure corrected to DFT's, to 45% of their starting temperature, and then to 300 K in a few ps. VASP, in r²SCAN+rVV10 without spin, then relaxed each glass's atoms and volume at 0 K. Springs kept the hot anions from pairing. So fast a quench leaves more disorder than a real glass has, and the composition may really crystallise or unmix.", "cell": "Number 6 of 6. One cell's values scatter about the glass's.", "atoms_in_the_cell": {"Ge": 14, "Nb": 6, "O": 67, "Si": 2, "Zr": 10}, "structure": {"method": "A learned potential's quench, last relaxed in r²SCAN+rVV10 by our DFT code.", "cubic_cell_side_angstrom": 11.034, "positions_angstrom": {"Ge": [[5.28, 6.21, 3.27], [10.31, 4.69, 8.91], [0.14, 10.88, 1.19], [7.82, 10.76, 3.89], [7.06, 8.75, 6.2], [5.51, 0.56, 1.98], [1.67, 7.44, 0.2], [2.35, 4.21, 8.58], [6.5, 2.19, 5.42], [4.01, 8.64, 1.93], [1.8, 8.81, 6.62], [7.82, 10.05, 9.01], [2.47, 4.25, 0.52], [5.46, 8.26, 10.18]], "Nb": [[9.8, 2.02, 6.64], [2.59, 10.17, 9.75], [5.34, 1.07, 9.5], [10.26, 6.76, 6.53], [7.5, 4.9, 0.89], [8.56, 7.45, 3.39]], "O": [[7.92, 2.2, 6.57], [3.49, 5.06, 7.56], [8.38, 6.35, 0.22], [5.31, 0.12, 7.77], [6.44, 4.74, 7.33], [0.91, 10.47, 8.8], [1.93, 5.86, 0.84], [2.85, 7.48, 6.33], [5.04, 7.82, 0.79], [10.2, 7.65, 2.3], [7.21, 3.58, 4.5], [9.68, 10.01, 1.14], [9.5, 9.73, 9.54], [5.33, 8.96, 6.31], [3.3, 3.7, 1.89], [0.25, 8.21, 7.25], [8.45, 5.67, 2.79], [8.45, 3.36, 1.66], [6.51, 4.44, 10.47], [3.37, 0.8, 9.56], [4.27, 10.33, 2.16], [10.07, 2.42, 4.73], [5.36, 6.87, 9.19], [5.18, 1.85, 3.07], [10.86, 4.01, 2.38], [5.4, 1.21, 0.38], [7.58, 9.07, 4.51], [10.08, 7.75, 4.77], [4.33, 5.11, 4.25], [2.46, 3.66, 5.34], [7.88, 7.23, 6.48], [0.03, 7.74, 10.81], [2.24, 1.58, 4.03], [10.59, 0.9, 10.63], [1.65, 10.49, 0.3], [5.29, 2.73, 8.85], [4.67, 9.8, 9.95], [0.77, 10.15, 2.74], [2.1, 2.63, 7.99], [10.95, 1.36, 2.12], [4.41, 7.72, 3.35], [7.24, 0.52, 9.56], [9.5, 6.04, 8.16], [1.7, 6.58, 3.97], [7.14, 10.98, 2.29], [0.65, 5.7, 6.33], [1.22, 3.18, 0.02], [5.91, 5.38, 1.89], [6.65, 6.64, 4.31], [1.27, 9.54, 5.1], [2.26, 8.27, 1.74], [9.26, 5.22, 5.32], [9.56, 4.0, 10.3], [9.48, 10.96, 4.23], [7.78, 8.27, 2.01], [3.04, 9.65, 7.68], [3.62, 0.1, 5.78], [0.96, 5.15, 9.09], [7.23, 8.73, 10.08], [10.31, 3.49, 7.59], [4.82, 2.58, 5.64], [3.42, 4.35, 10.04], [7.86, 9.84, 7.29], [2.68, 8.18, 10.04], [9.78, 0.77, 8.07], [0.6, 1.11, 6.15], [6.69, 0.51, 4.97]], "Si": [[10.52, 11.03, 9.27], [4.41, 10.23, 6.83]], "Zr": [[7.3, 5.31, 5.74], [3.71, 3.03, 3.69], [5.28, 4.88, 8.88], [2.62, 5.71, 5.49], [9.34, 3.95, 3.56], [10.45, 2.88, 0.77], [0.75, 8.21, 3.51], [2.57, 1.81, 6.21], [9.24, 8.27, 0.36], [0.41, 0.63, 4.11]]}}, "density": {"method": "The volume that VASP's r²SCAN+rVV10 gave after the learned potential's quench.", "known_error": "It was 4% from the measured density (root mean square) in 45 oxide glasses and dense films.", "g_per_cm3": 4.47}, "thermal_conductivity": {"method": "Calculated by the harmonic theory of Allen and Feldman, in r²SCAN+rVV10 without spin, by our plane-wave PAW DFT code. That relaxed the cell's atoms again at its volume, to 0.003 eV/Å, and found its force constants by perturbation theory, at 500 eV and Γ. They were interpolated to 4×4×4 wavevectors, with the long-ranged forces of the Born charges. A mode's diffusivity sums its couplings to the others by the heat flux, and we gave that sum's delta function a Gaussian's standard deviation of 1.1 meV, which is four spacings of the lower half of the modes. The modes have Bose–Einstein statistics, and the structure is frozen at every temperature. Anharmonicity, the long free paths of sound waves, any electrons' heat and a film's interfaces are left out.", "known_error": "It usually reads low, and it failed its check on films. For about 55 bulk oxide glasses at room temperature, it gave a median 0.8 of the measured value, and 0.65 to 1.1 for eight in ten. About a quarter of those were measured as diffusivities, which we multiplied by our own heat capacities. For 19 oxide and nitride films the median was 0.8 too, but that range was 0.5 to 1.6, and it predicted the changes between one laboratory's films no better than assuming none. In–Zn and In–Ga–Zn oxides read 0.45 to 0.75, and no oxide of Hf or Zr could be checked. Other temperatures are nearly unchecked, and the cold values can be much lower still, as Si₃N₄'s was at 100 K.", "at_300_k_w_per_m_k": 0.744, "along_x_y_and_z_at_300_k_w_per_m_k": [0.716, 0.732, 0.782], "by_temperature_w_per_m_k": {"100 K": 0.403, "150 K": 0.539, "200 K": 0.631, "250 K": 0.696, "300 K": 0.744, "400 K": 0.806, "500 K": 0.843, "600 K": 0.867}}, "dielectric_response": {"method": "Perturbation theory in r²SCAN+rVV10 by our DFT code, on a shifted 2×2×2 mesh, with the ions' part from the harmonic modes at Γ. One soft mode can dominate that part in a cell.", "known_error": "These weren't themselves checked against measurements. In 356 oxide cells both constants were a median 2% above those of a method in VASP, whose static constant erred by about 25% against measured oxides. That one was 1.6 to 1.8 times too high for five of nine films with much La or Zr, and only 0.4 to 0.6 of the four highest measured constants, those of Nb₂O₅, SrTa₂O₆, LaLuO₃ and a bismuth borate.", "electronic_dielectric_constant": 3.69, "static_dielectric_constant": 12.2, "mean_born_charges_e": {"Ge": 3.7, "Nb": 5.43, "O": -2.14, "Si": 3.86, "Zr": 5.13}}, "run_times": ["r²SCAN+rVV10 relaxation, perturbation theory with a field and Allen–Feldman sums in our DFT code (99 atoms): 541 s on 16 vCPUs (AMD EPYC)."]}